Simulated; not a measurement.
{"formula": "Tl2MnI5", "space_group": "P1", "property": "band gap", "method": {"name": "HSE06, without phonons or spin–orbit coupling", "program": "dft", "known_error": "In our tests HSE06 left no gap in two magnets that are measured to have one of about 1 eV or more."}, "notes": ["The calculation keeps the crystal's symmetry, so it could miss a gap that needs orbitals or charges to order, or atoms to pair.", "The remaining notes are on the crystal's structure and ground state.", "r²SCAN+U+rVV10 can choose the wrong magnetic order, or give one to a crystal that really has none."], "caution": "The crystal's structure or ground state is in some doubt; see the notes after the results.", "values": {"band_gap_eV": 0.0, "sizes_of_the_largest_moments_within_atomic_spheres_μB": {"Mn": 4.49, "I": 0.1}}, "structure": {"cell": {"a": 6.626, "b": 7.355, "c": 14.032, "alpha": 82.08, "beta": 85.33, "gamma": 66.63}, "sites": [["Tl", "1a", 0, 0, 0], ["Tl", "1a", 0.0641, 0.3402, 0.6204], ["Tl", "1a", 0.2726, 0.7677, 0.5287], ["Tl", "1a", 0.5743, 0.8408, 0.2067], ["Mn", "1a", 0.0065, 0.2186, 0.2999], ["Mn", "1a", 0.5767, 0.6808, 0.7942], ["I", "1a", 0.0584, 0.8417, 0.2799], ["I", "1a", 0.0808, 0.3924, 0.1199], ["I", "1a", 0.1418, 0.8866, 0.7665], ["I", "1a", 0.3813, 0.1434, 0.3912], ["I", "1a", 0.5442, 0.9194, 0.9369], ["I", "1a", 0.5534, 0.3671, 0.7107], ["I", "1a", 0.5805, 0.3813, 0.1213], ["I", "1a", 0.7042, 0.8466, 0.62], ["I", "1a", 0.7192, 0.4919, 0.4054], ["I", "1a", 0.9759, 0.4249, 0.8554]], "relaxed_in": "r²SCAN+U+rVV10 (U = 1.7 eV on Mn)", "starting_structure": "a calculated one from the Alexandria database"}, "ground_state": {"method": "r²SCAN+U+rVV10", "program": "dft", "energy_above_hull_meV_per_atom": 98, "band_gap_eV": 0.0, "band_gap_with_spin_orbit_eV": 0.0, "magnetic_order": "ferromagnetic", "kind_of_order_is_decided_in_this_method": false}, "notes_on_the_results": {"notes": ["Neither spin has a gap at the Fermi level in HSE06.", "The remaining notes are on the crystal's structure and ground state.", "The crystal's relaxation began in space group Cm with 8 atoms in the primitive cell, and didn't keep that symmetry.", "The magnetic order is undecided, since the lowest states are too close to rank with confidence.", "The ground state's Fermi level lies about 1.4 eV below a gap of about 1.2 eV, with 2 holes between them for every 16 atoms.", "The crystal comes out as a metal with its U, which suits insulators: a U favours moments, and an order of charges or orbitals that would open a gap can be missed."]}, "run_times": {"this_property": ["HSE06 single point with band energies, 2 runs (16 atoms, 18 k-points, bands at 11 k-points, spin-polarised): 2.6 to 2.8 min each on 32 vCPUs (Intel Xeon).", "PBEsol+U single point, 2 runs (16 atoms, 6 k-points, spin-polarised): 23 to 27 s each on 4 vCPUs (Intel Xeon).", "PBEsol+U search for the lowest filling of the orbitals (16 atoms, 6 k-points, spin-polarised, light settings): 2.1 min on 4 vCPUs (Intel Xeon).", "Together these used 3.1 vCPU-hours."]}}